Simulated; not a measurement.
{"formula": "C13H21NO2", "space_group": "P-1", "property": "spin–orbit splittings at the band edges", "method": {"name": "r²SCAN with spin–orbit coupling", "program": "dft", "known_error": "In our tests on 11 semiconductors with no atom heavier than tellurium, r²SCAN's split-off energies were typically 5% under the measured ones (in Carrier and Wei, arXiv:cond-mat/0403409), while its gaps are usually too narrow, and its spin splittings have had only one test against measurement (Sakano et al., arXiv:1205.3005)."}, "notes": ["The bands, and so the gap, were made self-consistent with spin–orbit coupling, with no atom moved.", "The crystal has an inversion, which with time reversal keeps every level twofold, so no band's spins are split.", "Coordinates of k are in the reciprocal axes of the conventional cell.", "The remaining notes are on the crystal's structure and ground state.", "In a crystal of molecules, the gap in r²SCAN+rVV10 was typically 35 to 45% narrower than by G₀W₀ in our tests."], "values": {"r²SCAN_gap_without_the_coupling_eV": 4.5, "r²SCAN_gap_with_the_coupling_eV": 4.5, "valence_top_at": "near k = (0.5, −0.08, 0.08)", "conduction_bottom_at": "zone-boundary point k = (0.5, −0.5, 0)", "valence_spin_splitting_meV": 0, "valence_spin_splitting_coefficient_α_eV_Å": 0, "conduction_spin_splitting_meV": 0, "conduction_spin_splitting_coefficient_α_eV_Å": 0}, "structure": {"cell": {"a": 5.686, "b": 7.427, "c": 14.694, "alpha": 96.86, "beta": 90.53, "gamma": 103.53}, "sites": [["C", "2i", 0.0028, 0.4519, 0.1411], ["C", "2i", 0.0581, 0.9848, 0.6318], ["C", "2i", 0.0522, 0.5331, 0.7571], ["C", "2i", 0.0752, 0.0106, 0.187], ["C", "2i", 0.1258, 0.5877, 0.404], ["C", "2i", 0.1584, 0.0814, 0.7936], ["C", "2i", 0.1648, 0.5833, 0.3016], ["C", "2i", 0.2069, 0.666, 0.9198], ["C", "2i", 0.2231, 0.0768, 0.702], ["C", "2i", 0.1754, 0.1059, 0.3481], ["C", "2i", 0.241, 0.1043, 0.2572], ["C", "2i", 0.3449, 0.1893, 0.8657], ["C", "2i", 0.3469, 0.697, 0.4626], ["H", "2i", 0.0299, 0.3527, 0.5789], ["H", "2i", 0.1133, 0.9826, 0.5613], ["H", "2i", 0.0461, 0.5916, 0.1189], ["H", "2i", 0.077, 0.4442, 0.4206], ["H", "2i", 0.1027, 0.6733, 0.7361], ["H", "2i", 0.132, 0.01, 0.1169], ["H", "2i", 0.1136, 0.1984, 0.9778], ["H", "2i", 0.1634, 0.3966, 0.1296], ["H", "2i", 0.2086, 0.4721, 0.7455], ["H", "2i", 0.206, 0.726, 0.2834], ["H", "2i", 0.2501, 0.02, 0.9689], ["H", "2i", 0.316, 0.6922, 0.5357], ["H", "2i", 0.3237, 0.5269, 0.2849], ["H", "2i", 0.304, 0.1789, 0.4028], ["H", "2i", 0.4048, 0.1464, 0.6859], ["H", "2i", 0.3795, 0.3393, 0.8614], ["H", "2i", 0.3931, 0.8439, 0.4511], ["H", "2i", 0.4091, 0.2379, 1.0097], ["H", "2i", 0.4204, 0.1774, 0.24], ["H", "2i", 0.5047, 0.6399, 0.4461], ["H", "2i", 0.5169, 0.1495, 0.8553], ["O", "2i", 0.1649, 0.7817, 0.9854], ["O", "2i", 0.416, 0.645, 0.9037], ["N", "2i", 0.2747, 0.1597, 0.9603]], "relaxed_in": "r²SCAN+rVV10", "starting_structure": "a measured one from the Crystallography Open Database"}, "ground_state": {"method": "r²SCAN+rVV10", "program": "dft", "energy_above_hull_meV_per_atom": 86, "magnetic_order": "none"}, "notes_on_the_results": {"notes": ["Without the coupling, neither edge is a threefold level that lies clear of the other bands, so no split-off energy is given.", "The remaining notes are on the crystal's structure and ground state.", "Its volume ends 7% smaller than in the measured structure from which it began. The calculation leaves out thermal and zero-point expansion."]}, "run_times": {"this_property": ["r²SCAN single point, 2 runs (74 atoms): 8 s (18 k-points) and 19 s (72 k-points) on 16 vCPUs (AMD EPYC).", "r²SCAN single point with band energies, 3 runs (74 atoms, 18 k-points): from 13 s (bands at 15 k-points) to 29 s (bands at 82 k-points) on 16 vCPUs (AMD EPYC), summing to 61 s.", "r²SCAN+SOC single point with band energies (74 atoms, 18 k-points, with a search for the band edges over many further k-points): 27 s on 16 vCPUs (AMD EPYC).", "Together these used 31 vCPU-minutes."]}}